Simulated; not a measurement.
{"formula": "Cs3As2Cl9", "space_group": "P-3m1", "property": "large polarons", "method": {"name": "r²SCAN+rVV10, by Fröhlich's model and Feynman's solution of it, from the band masses, the Born charges and the vibrations at Γ, with the response to a field in r²SCAN", "program": "dft", "known_error": "In our tests on six simple semiconductors and halides, the electrons' coupling lay within 20% of the value that follows from measurements in five (listed by Devreese, arXiv:cond-mat/0004497) and was half of it in CuCl (whose measured phonon we took from memory), and holes, edges of d or f bands and compounds of Pb, Bi or Po weren't tested."}, "notes": ["Spin–orbit coupling is left out. Where an edge is made of the levels of As, other than s levels, it can change that carrier's mass severalfold, and the other values change with the mass.", "Masses are in electron masses, at the polar phonons' energy from each band edge, and α is the Fröhlich coupling. The model leaves out short-range forces, which can trap a carrier whatever its α.", "Here k is in the reciprocal vectors of the cell that is given.", "The remaining notes are on the crystal's structure and ground state.", "The gap of a halide in r²SCAN+rVV10 is typically 25 to 35% too narrow, by our tests."], "caution": "Some of these results are doubtful; see the notes after them.", "structure": {"cell": {"a": 7.311, "c": 8.918}, "sites": [["Cs", "1a", 0, 0, 0], ["Cs", "2d", "1/3", "2/3", 0.3239], ["As", "2d", "1/3", "2/3", 0.8124], ["Cl", "3e", 0.5, 0, 0], ["Cl", "6i", 0.1782, 0.8218, 0.6697]], "relaxed_in": "r²SCAN+rVV10", "starting_structure": "a calculated one from the Materials Project"}, "values": {"electron_frohlich_coupling": null, "electron_polaron_binding_meV": null, "electron_polaron_mass_m_e": null, "hole_frohlich_coupling": 4.98, "hole_polaron_binding_meV": 149, "hole_polaron_mass_m_e": null, "mean_longitudinal_polar_phonon_meV": 28}, "ground_state": {"method": "r²SCAN+rVV10", "program": "dft", "energy_above_hull_meV_per_atom": 0, "magnetic_order": "none"}, "notes_on_the_results": {"notes": ["ε∞ is 3.70 and ε₀ is 12.8, and 1/ε∞ − 1/ε₀, as a mean over directions, is 0.192. The longitudinal polar modes that screen most lie between 14 and 38 meV.", "Electrons, at Γ: the conductivity mass is 0.49, and α uses ⟨√m⟩² = 0.49. Summed over the polar modes, α is 3.03, and with a mean phonon of 28 meV the length √(ħ/2mω) is 16.8 Å. The polaron is bound by 88.0 meV, and its mass is 0.92. None of these numbers for the electrons counts as a value, since in r²SCAN+rVV10 another valley at a point near k = (0, 0.24, 0.36), or a flat stretch of the band, lies within 0.05 eV of their edge, and the model leaves that out.", "Holes, at Γ: the conductivity mass is 1.1, and α uses ⟨√m⟩² = 1.3. Summed over the polar modes, α is 4.98, and with a mean phonon of 28 meV the length √(ħ/2mω) is 10.2 Å. The polaron is bound by 149 meV, and its mass is 7.7. With the band's anisotropy, the coupling is taken to add to the polaron's mass as α = 6.00 would in a round band. By direction and band, the masses run from about 0.53 to 2.3 or more, so one mass stands for them only roughly. The polaron's mass counts as no value, since at so strong a coupling it rises steeply with any error in α, and the carrier may trap itself.", "The remaining notes are on the crystal's structure and ground state.", "The crystal's relaxation began in space group P321 with 14 atoms in the primitive cell, and ended within 0.03 Å of the higher symmetry of space group P-3m1."]}, "run_times": {"this_property": ["r²SCAN+rVV10 finite-difference Γ-point phonons with their ground state (14 atoms, 36 k-points): 49 s on 16 vCPUs (AMD EPYC).", "r²SCAN DFPT permittivity and Born charges with their ground state (14 atoms, 36 k-points, further k-points of its own for the field's response): 20 s on 16 vCPUs (AMD EPYC).", "r²SCAN+rVV10 single point with band energies (14 atoms, 36 k-points, bands at 56 k-points): 10 s on 16 vCPUs (AMD EPYC).", "r²SCAN+rVV10 single point with band energies, 3 runs (14 atoms, 36 k-points): from 6 s (bands at 3 k-points) to 13 s (bands at 14 k-points) on 4 vCPUs (AMD EPYC), summing to 27 s.", "Together these used 23 vCPU-minutes."]}}